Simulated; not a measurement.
{"formula": "VFeP", "space_group": "Pnma", "property": "surface energy and work function", "of": {"face": "(2 1 0)", "termination": "P, with V at 0.20 Å beneath it as cut"}, "method": {"name": "r²SCAN on a slab", "program": "dft", "known_error": "In our r²SCAN tests on four faces of Fe and Ni, work functions were 0.25 to 1.0 eV too low, and Fe's mean surface energy matched measurement; other magnets' are untested."}, "notes": ["The surface stress is rough: in our test on one face of a metal, it went from 0.8 to 1.9 N/m with the mesh and the thickness.", "The moments are sizes, for each element's outermost atoms, however deep those lie. Each is within a sphere whose radius is about 0.4 of its atom's shortest bond, so a change in that bond at the face changes the value by that alone.", "The slab is bare and stoichiometric. A learned potential (PET-OMat) chose its cut and starting positions, from which r²SCAN relaxed it. A reconstruction may have been missed, and no other thickness was tried."], "caution": "Some of these results are doubtful; see the notes after them.", "values": {"surface_energy_J_per_m2": 2.07, "work_function_eV": 4.6, "tensile_surface_stress_averaged_over_directions_N_per_m": 0.9, "outer_atoms_move_out_from_slab_middle_A": {"P": 0.1}, "moment_within_spheres_of_topmost_atoms_μB": {"V": 0.95}, "their_moment_within_spheres_in_the_crystal_μB": {"V": 0.66}}, "structure": {"cell": {"a": 5.856, "b": 3.486, "c": 6.623}, "sites": [["V", "4c", 0.0234, 0.25, 0.1761], ["Fe", "4c", 0.1428, 0.25, 0.5628], ["P", "4c", 0.2707, 0.25, 0.8782]], "relaxed_in": "r²SCAN", "starting_structure": "a calculated one from the Materials Project", "slab": {"atoms": 60, "thickness_A": 11.2, "surface_cell": {"a": 6.62, "b": 9.1, "gamma": 90.0}}}, "ground_state": {"method": "r²SCAN", "program": "dft", "energy_above_hull_meV_per_atom": 0, "magnetic_order": "antiferromagnetic"}, "notes_on_the_results": {"notes": ["Those differ slightly, which adds to the error of any difference between the runs, and can by itself fail a check.", "The slab was started in the crystal's magnetic order, and no other was tried, but the spins of some V atoms near a face turned over.", "The cut breaks 19.9 V–Fe (2.64 to 2.73 Å), 13.3 Fe–P (2.19 to 2.21 Å), 13.3 V–P (2.48 to 2.51 Å), 10.0 V–V (2.92 to 3.09 Å) and 3.3 Fe–Fe (2.56 Å) bonds per nm², for the two new faces together.", "The remaining notes are on the crystal's structure and ground state.", "Learned potentials relaxed some other structures of this formula and put them higher, and DFT didn't calculate them, so one may still be lower.", "DFT often gives a metal weak moments that the real one lacks, so this one's may not be real."]}, "run_times": {"this_property": ["The learned potential PET-OMat, first guess at the structure, which DFT may not use (12 atoms): 9 s on 4 vCPUs (AMD EPYC).", "The learned potential PET-OMat, screening and relaxations of candidate slabs, 3 runs (at most 96 atoms): from 39 s (1 face) to 3.3 min (13 faces) on 16 vCPUs (AMD EPYC), summing to 5.6 min.", "r²SCAN relaxation in a fixed cell (60 atoms, 24 k-points, spin-polarised, cell with vacuum, 9 steps): 9.0 min on 16 vCPUs (AMD EPYC).", "r²SCAN single point, 6 runs (spin-polarised): from 60 s (12 atoms, 1,728 k-points) to 4.7 min (60 atoms, 54 k-points, cell with vacuum) on 16 vCPUs (AMD EPYC), summing to 12 min.", "r²SCAN relaxation in a fixed cell, with its SCF unconverged, 2 runs (24 atoms, spin-polarised, cell with vacuum): 16 min (77 k-points, 3 steps) and 46 min (66 k-points, 8 steps) on 16 vCPUs (AMD EPYC).", "r²SCAN relaxation in a fixed cell (24 atoms, 77 k-points, spin-polarised, cell with vacuum, 10 steps): 70 min on 16 vCPUs (AMD EPYC).", "r²SCAN relaxation in a fixed cell (24 atoms, 66 k-points, spin-polarised, cell with vacuum, 15 steps): 91 min on 32 vCPUs (AMD EPYC).", "Together these used 91 vCPU-hours.", "These runs were for 3 cuts of its faces together."]}}